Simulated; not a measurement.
{"material": "amorphous Ti₀.₆Be₀.₄O₁.₃₇N₀.₁₅ on GaN", "family": "amorphous insulators on GaN and silicon carbide", "design": {"channel": "GaN", "host": "Ti", "guest": "Be", "share": 0.4, "nitrogen": 0.1}, "what": "one periodic stack of amorphous Ti₀.₆Be₀.₄O₁.₃₇N₀.₁₅ and GaN(0001), with two interfaces", "formula": "Be20Ga120Ti30H18N128O77", "method": "Quenched from the melt with the learned potential PET-MAD, and partly relaxed in r²SCAN with the channel's inner planes held. The barriers use this stack's line-up, HSE06 edges for the channel, and dielectric-dependent PBE0 edges for the vibrating glass. The channel is two mirrored halves, whose backs are capped with hydrogen and face each other across a gap.", "check_against_measurements": {"summary": "Barriers for holes were compared with 18 photoemission values from three groups, mostly of simple oxides on GaN. A change of insulator within one group's values was 0.63 eV off, against 1.03 eV for predicting no change, but among the metal oxides alone it was hardly better than predicting no change. Barriers for electrons failed the same check (1.6 eV off, no better than no change), and oxynitrides, the interface's own dipole and the other properties are unchecked.", "properties": {"barrier for holes": {"bar": "missed, with an error in a change of 0.63 eV, where 0.5 was allowed and predicting no change gives 1.03", "least_change_taken_as_resolved": "0.65 eV"}}, "failed": {"barrier for electrons": "an error in a change of 1.63 eV, against a bar of 0.50 and 1.60 for predicting no change"}}, "known_limit": "Against 12 measured cases on GaN and SiC, ten of this method's conduction edges were within about 0.8 eV, as often high as low. MgO's was about 3 eV too low, and that of an oxide of Al and Ti 1.5 eV too high. So a change in the barrier for electrons between insulators was no better than predicting none.", "caveats": ["By our own rule, a cell is partly crystallised if its cations' strongest Bragg peak is over half a perfect crystal's. Glassy ones have 0.15 to 0.4 of it, and some lie between.", "The hybrid's gaps of these glasses can miss those of real films by about 2 eV either way. Silica's is 9.9 eV against a measured 8.9 (Afanas'ev and Stesmans, 2000), and MgO's barriers on GaN are 2.3 eV for holes and 0.1 for electrons, against a measured 1.2 and 2.8 (Supardan and colleagues, 2019)."], "against_photoemission": "This very pair wasn't compared. In the check's TiO₂ on GaN, the insulator's conduction edge over the channel's valence edge is 0.53 eV above one group's measured value, and the barrier for holes is 0.34 eV above one group's measured value. Nitrogen moves the valence edge, and this design may miss by another amount.", "quench_ps": 14.1, "partly_crystallised": false, "strongest_bragg_peak_of_the_cations": 0.156, "barriers_ev": {"electrons": 0.362, "holes": 0.829}, "r2scan_gap_at_one_k_point_ev": 2.316, "largest_force_left_ev_angstrom": 0.124, "structure_from_learned_potential": {"lattice_angstrom": [[9.567, 5.524, 0.0], [-9.567, 5.524, 0.0], [0.0, 0.0, 45.313]], "sites_fractional": [["Ga", 0.0025, 0.5012, 0.6175], ["Ga", 0.1622, 0.8302, 0.6194], ["Ga", 0.9988, 0.0006, 0.6191], ["Ga", 0.1659, 0.3317, 0.6215], ["Ga", 0.3336, 0.6654, 0.6177], ["Ga", 0.3289, 0.1648, 0.621], ["Ga", 0.4962, 0.4943, 0.6174], ["Ga", 0.6687, 0.8269, 0.6182], ["Ga", 0.4941, 0.9948, 0.6196], ["Ga", 0.6686, 0.3295, 0.619], ["Ga", 0.8286, 0.6597, 0.6191], ["Ga", 0.8367, 0.1687, 0.6198], ["N", 0.1685, 0.6677, 0.6044], ["N", 0.3283, 0.9986, 0.6057], ["N", 0.1652, 0.1667, 0.6052], ["N", 0.3297, 0.4969, 0.6044], ["N", 0.5029, 0.833, 0.605], ["N", 0.5004, 0.3282, 0.6058], ["N", 0.6641, 0.6585, 0.6034], ["N", 0.8308, 0.9994, 0.6055], ["N", 0.6643, 0.1604, 0.6059], ["N", 0.8339, 0.4971, 0.6047], ["N", 0.9945, 0.8302, 0.6058], ["N", 0.0019, 0.3336, 0.6047], ["Ga", 0.1671, 0.6671, 0.5615], ["Ga", 0.3325, 0.0003, 0.5624], ["Ga", 0.1668, 0.1673, 0.5624], ["Ga", 0.3321, 0.499, 0.5618], ["Ga", 0.5007, 0.8337, 0.5619], ["Ga", 0.4999, 0.3322, 0.5623], ["Ga", 0.6664, 0.6654, 0.5612], ["Ga", 0.8331, 0.0003, 0.5621], ["Ga", 0.6665, 0.1655, 0.5624], ["Ga", 0.8333, 0.4997, 0.5617], ["Ga", 0.9992, 0.833, 0.5623], ["Ga", 0.001, 0.3332, 0.562], ["N", 0.0, 0.5, 0.5477], ["N", 0.1667, 0.8333, 0.5477], ["N", 0.0, 0.0, 0.5477], ["N", 0.1667, 0.3333, 0.5477], ["N", 0.3333, 0.6667, 0.5477], ["N", 0.3333, 0.1667, 0.5477], ["N", 0.5, 0.5, 0.5477], ["N", 0.6667, 0.8333, 0.5477], ["N", 0.5, 0.0, 0.5477], ["N", 0.6667, 0.3333, 0.5477], ["N", 0.8333, 0.6667, 0.5477], ["N", 0.8333, 0.1667, 0.5477], ["Ga", 0.0, 0.5, 0.5046], ["Ga", 0.1667, 0.8333, 0.5046], ["Ga", 0.0, 0.0, 0.5046], ["Ga", 0.1667, 0.3333, 0.5046], ["Ga", 0.3333, 0.6667, 0.5046], ["Ga", 0.3333, 0.1667, 0.5046], ["Ga", 0.5, 0.5, 0.5046], ["Ga", 0.6667, 0.8333, 0.5046], ["Ga", 0.5, 0.0, 0.5046], ["Ga", 0.6667, 0.3333, 0.5046], ["Ga", 0.8333, 0.6667, 0.5046], ["Ga", 0.8333, 0.1667, 0.5046], ["N", 0.1667, 0.6667, 0.4904], ["N", 0.3333, 1.0, 0.4904], ["N", 0.1667, 0.1667, 0.4904], ["N", 0.3333, 0.5, 0.4904], ["N", 0.5, 0.8333, 0.4904], ["N", 0.5, 0.3333, 0.4904], ["N", 0.6667, 0.6667, 0.4904], ["N", 0.8333, 1.0, 0.4904], ["N", 0.6667, 0.1667, 0.4904], ["N", 0.8333, 0.5, 0.4904], ["N", 0.0, 0.8333, 0.4904], ["N", 1.0, 0.3333, 0.4904], ["Ga", 0.1667, 0.6667, 0.4472], ["Ga", 0.3333, 1.0, 0.4472], ["Ga", 0.1667, 0.1667, 0.4472], ["Ga", 0.3333, 0.5, 0.4472], ["Ga", 0.5, 0.8333, 0.4472], ["Ga", 0.5, 0.3333, 0.4472], ["Ga", 0.6667, 0.6667, 0.4472], ["Ga", 0.8333, 1.0, 0.4472], ["Ga", 0.6667, 0.1667, 0.4472], ["Ga", 0.8333, 0.5, 0.4472], ["Ga", 0.0, 0.8333, 0.4472], ["Ga", 1.0, 0.3333, 0.4472], ["N", 0.0, 0.5, 0.4331], ["N", 0.1667, 0.8333, 0.4331], ["N", 0.0, 0.0, 0.4331], ["N", 0.1667, 0.3333, 0.4331], ["N", 0.3333, 0.6667, 0.4331], ["N", 0.3333, 0.1667, 0.4331], ["N", 0.5, 0.5, 0.4331], ["N", 0.6667, 0.8333, 0.4331], ["N", 0.5, 0.0, 0.4331], ["N", 0.6667, 0.3333, 0.4331], ["N", 0.8333, 0.6667, 0.4331], ["N", 0.8333, 0.1667, 0.4331], ["Ga", 0.0, 0.5, 0.3899], ["Ga", 0.1667, 0.8333, 0.3899], ["Ga", 0.0, 0.0, 0.3899], ["Ga", 0.1667, 0.3333, 0.3899], ["Ga", 0.3333, 0.6667, 0.3899], ["Ga", 0.3333, 0.1667, 0.3899], ["Ga", 0.5, 0.5, 0.3899], ["Ga", 0.6667, 0.8333, 0.3899], ["Ga", 0.5, 0.0, 0.3899], ["Ga", 0.6667, 0.3333, 0.3899], ["Ga", 0.8333, 0.6667, 0.3899], ["Ga", 0.8333, 0.1667, 0.3899], ["N", 0.1667, 0.6667, 0.3758], ["N", 0.3333, 1.0, 0.3758], ["N", 0.1667, 0.1667, 0.3758], ["N", 0.3333, 0.5, 0.3758], ["N", 0.5, 0.8333, 0.3758], ["N", 0.5, 0.3333, 0.3758], ["N", 0.6667, 0.6667, 0.3758], ["N", 0.8333, 1.0, 0.3758], ["N", 0.6667, 0.1667, 0.3758], ["N", 0.8333, 0.5, 0.3758], ["N", 0.0, 0.8333, 0.3758], ["N", 1.0, 0.3333, 0.3758], ["H", 0.3333, 1.0, 0.3533], ["H", 0.1667, 0.1667, 0.3533], ["H", 0.3333, 0.5, 0.3533], ["H", 0.5, 0.8333, 0.3533], ["H", 0.6667, 0.6667, 0.3533], ["H", 0.6667, 0.1667, 0.3533], ["H", 0.8333, 0.5, 0.3533], ["H", 0.0, 0.8333, 0.3533], ["H", 1.0, 0.3333, 0.3533], ["Ga", 0.996, 0.5045, 0.9989], ["Ga", 0.1628, 0.8371, 0.0005], ["Ga", 0.9926, 0.9981, 0.0005], ["Ga", 0.1672, 0.3441, 0.9975], ["Ga", 0.3305, 0.6688, 0.0012], ["Ga", 0.3357, 0.1735, 0.0016], ["Ga", 0.497, 0.501, 0.9997], ["Ga", 0.6602, 0.8355, 0.0001], ["Ga", 0.4969, 0.0018, 0.0019], ["Ga", 0.668, 0.3315, 0.0002], ["Ga", 0.8328, 0.6662, 0.0016], ["Ga", 0.8313, 0.1645, 0.9998], ["N", 0.1629, 0.6702, 0.0142], ["N", 0.3299, 0.0029, 0.0148], ["N", 0.1631, 0.1711, 0.0114], ["N", 0.3328, 0.5021, 0.0148], ["N", 0.4961, 0.8353, 0.0154], ["N", 0.505, 0.3395, 0.0148], ["N", 0.6645, 0.6688, 0.0128], ["N", 0.8292, 0.9997, 0.0149], ["N", 0.6661, 0.1655, 0.0148], ["N", 0.8305, 0.499, 0.0149], ["N", 0.9963, 0.8354, 0.0154], ["N", 0.9971, 0.3353, 0.0126], ["Ga", 0.166, 0.667, 0.0571], ["Ga", 0.3327, 0.9999, 0.0576], ["Ga", 0.1659, 0.1677, 0.0564], ["Ga", 0.3332, 0.4999, 0.0574], ["Ga", 0.4997, 0.8335, 0.0578], ["Ga", 0.5016, 0.3348, 0.0575], ["Ga", 0.6662, 0.6669, 0.0568], ["Ga", 0.8326, 0.9999, 0.0575], ["Ga", 0.6671, 0.1666, 0.0575], ["Ga", 0.8334, 0.4995, 0.0575], ["Ga", 0.9999, 0.8337, 0.0578], ["Ga", 0.9999, 0.3338, 0.0563], ["N", 0.0, 0.5, 0.0714], ["N", 0.1667, 0.8333, 0.0714], ["N", 0.0, 0.0, 0.0714], ["N", 0.1667, 0.3333, 0.0714], ["N", 0.3333, 0.6667, 0.0714], ["N", 0.3333, 0.1667, 0.0714], ["N", 0.5, 0.5, 0.0714], ["N", 0.6667, 0.8333, 0.0714], ["N", 0.5, 0.0, 0.0714], ["N", 0.6667, 0.3333, 0.0714], ["N", 0.8333, 0.6667, 0.0714], ["N", 0.8333, 0.1667, 0.0714], ["Ga", 0.0, 0.5, 0.1146], ["Ga", 0.1667, 0.8333, 0.1146], ["Ga", 0.0, 0.0, 0.1146], ["Ga", 0.1667, 0.3333, 0.1146], ["Ga", 0.3333, 0.6667, 0.1146], ["Ga", 0.3333, 0.1667, 0.1146], ["Ga", 0.5, 0.5, 0.1146], ["Ga", 0.6667, 0.8333, 0.1146], ["Ga", 0.5, 0.0, 0.1146], ["Ga", 0.6667, 0.3333, 0.1146], ["Ga", 0.8333, 0.6667, 0.1146], ["Ga", 0.8333, 0.1667, 0.1146], ["N", 0.1667, 0.6667, 0.1288], ["N", 0.3333, 1.0, 0.1288], ["N", 0.1667, 0.1667, 0.1288], ["N", 0.3333, 0.5, 0.1288], ["N", 0.5, 0.8333, 0.1288], ["N", 0.5, 0.3333, 0.1288], ["N", 0.6667, 0.6667, 0.1288], ["N", 0.8333, 1.0, 0.1288], ["N", 0.6667, 0.1667, 0.1288], ["N", 0.8333, 0.5, 0.1288], ["N", 0.0, 0.8333, 0.1288], ["N", 1.0, 0.3333, 0.1288], ["Ga", 0.1667, 0.6667, 0.1719], ["Ga", 0.3333, 1.0, 0.1719], ["Ga", 0.1667, 0.1667, 0.1719], ["Ga", 0.3333, 0.5, 0.1719], ["Ga", 0.5, 0.8333, 0.1719], ["Ga", 0.5, 0.3333, 0.1719], ["Ga", 0.6667, 0.6667, 0.1719], ["Ga", 0.8333, 1.0, 0.1719], ["Ga", 0.6667, 0.1667, 0.1719], ["Ga", 0.8333, 0.5, 0.1719], ["Ga", 0.0, 0.8333, 0.1719], ["Ga", 1.0, 0.3333, 0.1719], ["N", 0.0, 0.5, 0.1861], ["N", 0.1667, 0.8333, 0.1861], ["N", 0.0, 0.0, 0.1861], ["N", 0.1667, 0.3333, 0.1861], ["N", 0.3333, 0.6667, 0.1861], ["N", 0.3333, 0.1667, 0.1861], ["N", 0.5, 0.5, 0.1861], ["N", 0.6667, 0.8333, 0.1861], ["N", 0.5, 0.0, 0.1861], ["N", 0.6667, 0.3333, 0.1861], ["N", 0.8333, 0.6667, 0.1861], ["N", 0.8333, 0.1667, 0.1861], ["Ga", 0.0, 0.5, 0.2293], ["Ga", 0.1667, 0.8333, 0.2293], ["Ga", 0.0, 0.0, 0.2293], ["Ga", 0.1667, 0.3333, 0.2293], ["Ga", 0.3333, 0.6667, 0.2293], ["Ga", 0.3333, 0.1667, 0.2293], ["Ga", 0.5, 0.5, 0.2293], ["Ga", 0.6667, 0.8333, 0.2293], ["Ga", 0.5, 0.0, 0.2293], ["Ga", 0.6667, 0.3333, 0.2293], ["Ga", 0.8333, 0.6667, 0.2293], ["Ga", 0.8333, 0.1667, 0.2293], ["N", 0.1667, 0.6667, 0.2434], ["N", 0.3333, 1.0, 0.2434], ["N", 0.1667, 0.1667, 0.2434], ["N", 0.3333, 0.5, 0.2434], ["N", 0.5, 0.8333, 0.2434], ["N", 0.5, 0.3333, 0.2434], ["N", 0.6667, 0.6667, 0.2434], ["N", 0.8333, 1.0, 0.2434], ["N", 0.6667, 0.1667, 0.2434], ["N", 0.8333, 0.5, 0.2434], ["N", 0.0, 0.8333, 0.2434], ["N", 1.0, 0.3333, 0.2434], ["H", 0.3333, 1.0, 0.2659], ["H", 0.1667, 0.1667, 0.2659], ["H", 0.3333, 0.5, 0.2659], ["H", 0.5, 0.8333, 0.2659], ["H", 0.6667, 0.6667, 0.2659], ["H", 0.6667, 0.1667, 0.2659], ["H", 0.8333, 0.5, 0.2659], ["H", 0.0, 0.8333, 0.2659], ["H", 1.0, 0.3333, 0.2659], ["N", 0.4773, 0.8525, 0.8594], ["O", 0.388, 0.1993, 0.9627], ["O", 0.4268, 0.6714, 0.7595], ["O", 0.1894, 0.9157, 0.8065], ["O", 0.493, 0.9422, 0.7433], ["O", 0.5457, 0.8393, 0.6938], ["O", 0.8217, 0.0856, 0.858], ["Be", 0.2984, 0.1402, 0.6935], ["Ti", 0.3772, 0.9178, 0.8322], ["O", 0.1362, 0.5191, 0.7075], ["Ti", 0.3103, 0.7026, 0.8831], ["O", 0.494, 0.3052, 0.8092], ["Be", 0.082, 0.9652, 0.8154], ["O", 0.0114, 0.6982, 0.7715], ["N", 0.477, 0.0498, 0.8019], ["N", 0.1699, 0.3403, 0.6641], ["Be", 0.0492, 0.5936, 0.7863], ["O", 0.922, 0.7242, 0.8486], ["O", 0.1419, 0.8732, 0.9612], ["Ti", 0.3109, 0.9837, 0.8936], ["Ti", 0.4589, 0.7001, 0.8345], ["Be", 0.7866, 0.3125, 0.7369], ["Ti", 0.9736, 0.9975, 0.6972], ["Ti", 0.5029, 0.3, 0.7325], ["O", 0.8717, 0.3068, 0.7633], ["Ti", 0.8411, 0.951, 0.7778], ["O", 0.8841, 0.7134, 0.9115], ["Ti", 0.2561, 0.5485, 0.7383], ["O", 0.0223, 0.566, 0.8195], ["O", 0.6436, 0.1141, 0.6979], ["O", 0.7002, 0.3236, 0.6595], ["O", 0.3939, 0.5623, 0.7116], ["O", 0.4053, 0.0942, 0.7086], ["O", 0.9889, 0.1349, 0.781], ["Be", 0.1095, 0.4927, 0.8374], ["Ti", 0.6619, 0.9747, 0.7169], ["Be", 0.7971, 0.9661, 0.9454], ["Ti", 0.9059, 0.7317, 0.7409], ["Be", 0.3492, 0.931, 0.7272], ["O", 0.2949, 0.8021, 0.7039], ["O", 0.8642, 0.6621, 0.9615], ["O", 0.7112, 0.0447, 0.7797], ["Ti", 0.5837, 0.4792, 0.795], ["Be", 0.7594, 0.7209, 0.6783], ["O", 0.6717, 0.7725, 0.8593], ["Be", 0.0875, 0.1938, 0.8096], ["Ti", 0.4691, 0.8286, 0.9406], ["O", 0.4536, 0.6951, 0.9106], ["Be", 0.4077, 0.8306, 0.6772], ["N", 0.3141, 0.1785, 0.7611], ["N", 0.3308, 0.6751, 0.9598], ["O", 0.7574, 0.2668, 0.8216], ["O", 0.4545, 0.4803, 0.6579], ["Ti", 0.0176, 0.7431, 0.8819], ["Ti", 0.0364, 0.3327, 0.7749], ["Be", 0.7588, 0.2353, 0.6789], ["O", 0.1315, 0.5367, 0.7694], ["O", 0.8546, 0.0579, 0.7127], ["O", 0.6424, 0.858, 0.9598], ["O", 0.3696, 0.3888, 0.9095], ["Ti", 0.4785, 0.3463, 0.9309], ["N", 0.2838, 0.5886, 0.8501], ["O", 0.1842, 0.406, 0.9582], ["O", 0.9563, 0.9081, 0.7546], ["Ti", 0.7501, 0.741, 0.828], ["O", 0.4529, 0.9741, 0.6596], ["Ti", 0.6963, 0.9458, 0.8822], ["O", 0.3592, 0.6879, 0.6585], ["O", 0.6739, 0.847, 0.7477], ["O", 0.639, 0.0444, 0.9092], ["Ti", 0.4949, 0.6457, 0.6767], ["O", 0.0158, 0.512, 0.6594], ["Be", 0.3243, 0.3354, 0.6729], ["O", 0.8662, 0.3404, 0.9157], ["O", 0.4274, 0.1439, 0.9151], ["Ti", 0.3432, 0.5161, 0.9326], ["Ti", 0.7325, 0.1947, 0.9348], ["Be", 0.2133, 0.041, 0.7408], ["O", 0.8214, 0.1274, 0.9585], ["O", 0.6609, 0.4475, 0.9187], ["O", 0.9191, 0.9015, 0.8121], ["O", 0.3499, 0.8618, 0.9137], ["O", 0.0089, 0.5272, 0.9583], ["O", 0.3958, 0.7788, 0.8052], ["Ti", 0.5628, 0.6327, 0.7389], ["Ti", 0.5318, 0.864, 0.7746], ["O", 0.704, 0.3199, 0.9602], ["Ti", 0.796, 0.4799, 0.6853], ["O", 0.1198, 0.9216, 0.9033], ["O", 0.5359, 0.58, 0.8184], ["O", 0.8504, 0.3507, 0.705], ["O", 0.1949, 0.3632, 0.7492], ["Be", 0.1479, 0.8416, 0.7756], ["O", 0.1798, 0.5296, 0.9121], ["O", 0.1303, 0.7926, 0.6591], ["O", 0.0023, 0.4036, 0.865], ["O", 0.1516, 0.0544, 0.7107], ["O", 0.2008, 0.785, 0.8676], ["O", 0.7963, 0.617, 0.6597], ["O", 0.9843, 0.0094, 0.6589], ["O", 0.3217, 0.1935, 0.6607], ["O", 0.4718, 0.4824, 0.9585], ["Be", 0.3095, 0.3182, 0.7445], ["O", 0.9583, 0.6329, 0.7097], ["O", 0.1749, 0.1275, 0.8184], ["O", 0.9329, 0.9544, 0.9602], ["O", 0.6385, 0.2659, 0.7535], ["O", 0.4894, 0.0105, 0.9606], ["O", 0.9818, 0.5767, 0.8995], ["O", 0.6709, 0.7692, 0.6566], ["O", 0.6351, 0.647, 0.7024], ["Be", 0.4215, 0.0937, 0.9478], ["Ti", 0.3407, 0.1355, 0.7987], ["Ti", 0.6591, 0.1753, 0.7887], ["Be", 0.9098, 0.6096, 0.8252], ["Be", 0.0133, 0.4496, 0.8981], ["Ti", 0.8957, 0.2569, 0.8414], ["O", 0.7634, 0.5738, 0.812], ["N", 0.0615, 0.3277, 0.8165], ["Be", 0.1472, 0.5356, 0.9474], ["Ti", 0.8457, 0.5238, 0.9313], ["O", 0.8676, 0.216, 0.6599], ["O", 0.225, 0.9102, 0.7476], ["Ti", 0.9922, 0.846, 0.9406], ["O", 0.7374, 0.6421, 0.7563], ["O", 0.6759, 0.8249, 0.8019], ["O", 0.355, 0.3017, 0.7089], ["O", 0.6543, 0.4249, 0.7094], ["O", 0.8813, 0.8103, 0.702], ["Be", 0.4993, 0.078, 0.6854], ["N", 0.4893, 0.4436, 0.7558], ["Ti", 0.0342, 0.3664, 0.679], ["O", 0.3679, 0.0485, 0.8566], ["O", 0.797, 0.9376, 0.9111], ["Ti", 0.1188, 0.6791, 0.6877]]}, "structure_after_r2scan": {"lattice_angstrom": [[9.567, 5.524, 0.0], [-9.567, 5.524, 0.0], [0.0, 0.0, 45.313]], "sites_fractional": [["Ga", 0.0061, 0.5026, 0.6175], ["Ga", 0.1653, 0.8313, 0.6191], ["Ga", 0.0021, 0.0017, 0.6186], ["Ga", 0.1697, 0.333, 0.6213], ["Ga", 0.3377, 0.6671, 0.618], ["Ga", 0.3327, 0.1661, 0.6212], ["Ga", 0.4995, 0.4956, 0.6174], ["Ga", 0.6725, 0.8283, 0.618], ["Ga", 0.4981, 0.9963, 0.6195], ["Ga", 0.6725, 0.3309, 0.6192], ["Ga", 0.8315, 0.6607, 0.6188], ["Ga", 0.8402, 0.1701, 0.62], ["N", 0.172, 0.6687, 0.6043], ["N", 0.3318, 0.9997, 0.6058], ["N", 0.1691, 0.1678, 0.6051], ["N", 0.3334, 0.4987, 0.6044], ["N", 0.5063, 0.8343, 0.605], ["N", 0.504, 0.3296, 0.6058], ["N", 0.667, 0.6595, 0.6033], ["N", 0.8341, 0.001, 0.6054], ["N", 0.6681, 0.1623, 0.6059], ["N", 0.8372, 0.4981, 0.6046], ["N", 0.9975, 0.8311, 0.6056], ["N", 0.0051, 0.335, 0.6048], ["Ga", 0.1676, 0.6672, 0.5616], ["Ga", 0.3329, 0.0006, 0.5625], ["Ga", 0.1675, 0.1676, 0.5623], ["Ga", 0.3324, 0.4993, 0.5618], ["Ga", 0.5011, 0.8339, 0.562], ["Ga", 0.5004, 0.3324, 0.5624], ["Ga", 0.6666, 0.6655, 0.5612], ["Ga", 0.8334, 0.0006, 0.5621], ["Ga", 0.667, 0.1658, 0.5624], ["Ga", 0.8337, 0.4998, 0.5617], ["Ga", 0.9995, 0.8331, 0.5622], ["Ga", 0.0014, 0.3334, 0.562], ["N", 0.0, 0.5, 0.5477], ["N", 0.1667, 0.8333, 0.5477], ["N", 0.0, 0.0, 0.5477], ["N", 0.1667, 0.3333, 0.5477], ["N", 0.3333, 0.6667, 0.5477], ["N", 0.3333, 0.1667, 0.5477], ["N", 0.5, 0.5, 0.5477], ["N", 0.6667, 0.8333, 0.5477], ["N", 0.5, 0.0, 0.5477], ["N", 0.6667, 0.3333, 0.5477], ["N", 0.8333, 0.6667, 0.5477], ["N", 0.8333, 0.1667, 0.5477], ["Ga", 0.0, 0.5, 0.5046], ["Ga", 0.1667, 0.8333, 0.5046], ["Ga", 0.0, 0.0, 0.5046], ["Ga", 0.1667, 0.3333, 0.5046], ["Ga", 0.3333, 0.6667, 0.5046], ["Ga", 0.3333, 0.1667, 0.5046], ["Ga", 0.5, 0.5, 0.5046], ["Ga", 0.6667, 0.8333, 0.5046], ["Ga", 0.5, 0.0, 0.5046], ["Ga", 0.6667, 0.3333, 0.5046], ["Ga", 0.8333, 0.6667, 0.5046], ["Ga", 0.8333, 0.1667, 0.5046], ["N", 0.1667, 0.6667, 0.4904], ["N", 0.3333, 1.0, 0.4904], ["N", 0.1667, 0.1667, 0.4904], ["N", 0.3333, 0.5, 0.4904], ["N", 0.5, 0.8333, 0.4904], ["N", 0.5, 0.3333, 0.4904], ["N", 0.6667, 0.6667, 0.4904], ["N", 0.8333, 1.0, 0.4904], ["N", 0.6667, 0.1667, 0.4904], ["N", 0.8333, 0.5, 0.4904], ["N", 0.0, 0.8333, 0.4904], ["N", 1.0, 0.3333, 0.4904], ["Ga", 0.1667, 0.6667, 0.4472], ["Ga", 0.3333, 1.0, 0.4472], ["Ga", 0.1667, 0.1667, 0.4472], ["Ga", 0.3333, 0.5, 0.4472], ["Ga", 0.5, 0.8333, 0.4472], ["Ga", 0.5, 0.3333, 0.4472], ["Ga", 0.6667, 0.6667, 0.4472], ["Ga", 0.8333, 1.0, 0.4472], ["Ga", 0.6667, 0.1667, 0.4472], ["Ga", 0.8333, 0.5, 0.4472], ["Ga", 0.0, 0.8333, 0.4472], ["Ga", 1.0, 0.3333, 0.4472], ["N", 0.0, 0.5, 0.4331], ["N", 0.1667, 0.8333, 0.4331], ["N", 0.0, 0.0, 0.4331], ["N", 0.1667, 0.3333, 0.4331], ["N", 0.3333, 0.6667, 0.4331], ["N", 0.3333, 0.1667, 0.4331], ["N", 0.5, 0.5, 0.4331], ["N", 0.6667, 0.8333, 0.4331], ["N", 0.5, 0.0, 0.4331], ["N", 0.6667, 0.3333, 0.4331], ["N", 0.8333, 0.6667, 0.4331], ["N", 0.8333, 0.1667, 0.4331], ["Ga", 0.0, 0.5, 0.3899], ["Ga", 0.1667, 0.8333, 0.3899], ["Ga", 0.0, 0.0, 0.3899], ["Ga", 0.1667, 0.3333, 0.3899], ["Ga", 0.3333, 0.6667, 0.3899], ["Ga", 0.3333, 0.1667, 0.3899], ["Ga", 0.5, 0.5, 0.3899], ["Ga", 0.6667, 0.8333, 0.3899], ["Ga", 0.5, 0.0, 0.3899], ["Ga", 0.6667, 0.3333, 0.3899], ["Ga", 0.8333, 0.6667, 0.3899], ["Ga", 0.8333, 0.1667, 0.3899], ["N", 0.1667, 0.6667, 0.3758], ["N", 0.3333, 1.0, 0.3758], ["N", 0.1667, 0.1667, 0.3758], ["N", 0.3333, 0.5, 0.3758], ["N", 0.5, 0.8333, 0.3758], ["N", 0.5, 0.3333, 0.3758], ["N", 0.6667, 0.6667, 0.3758], ["N", 0.8333, 1.0, 0.3758], ["N", 0.6667, 0.1667, 0.3758], ["N", 0.8333, 0.5, 0.3758], ["N", 0.0, 0.8333, 0.3758], ["N", 1.0, 0.3333, 0.3758], ["H", 0.3333, 1.0, 0.3533], ["H", 0.1667, 0.1667, 0.3533], ["H", 0.3333, 0.5, 0.3533], ["H", 0.5, 0.8333, 0.3533], ["H", 0.6667, 0.6667, 0.3533], ["H", 0.6667, 0.1667, 0.3533], ["H", 0.8333, 0.5, 0.3533], ["H", 0.0, 0.8333, 0.3533], ["H", 1.0, 0.3333, 0.3533], ["Ga", 0.9966, 0.5037, 0.9988], ["Ga", 0.1626, 0.836, 0.0003], ["Ga", 0.9931, 0.9974, 0.0005], ["Ga", 0.1672, 0.3436, 0.9973], ["Ga", 0.3309, 0.6686, 0.001], ["Ga", 0.3369, 0.1725, 0.0014], ["Ga", 0.497, 0.4995, 0.9996], ["Ga", 0.6611, 0.8347, 0.0001], ["Ga", 0.4973, 0.001, 0.0014], ["Ga", 0.67, 0.3315, 0.9997], ["Ga", 0.8332, 0.6657, 0.0018], ["Ga", 0.8317, 0.1633, 0.9997], ["N", 0.1633, 0.6695, 0.0142], ["N", 0.3304, 0.002, 0.0146], ["N", 0.1642, 0.1708, 0.0112], ["N", 0.3332, 0.5014, 0.0146], ["N", 0.4971, 0.8351, 0.0152], ["N", 0.5061, 0.3389, 0.0145], ["N", 0.6643, 0.6677, 0.0128], ["N", 0.8296, 0.9987, 0.015], ["N", 0.6666, 0.1651, 0.0144], ["N", 0.8315, 0.4987, 0.0149], ["N", 0.9969, 0.835, 0.0154], ["N", 0.9974, 0.3345, 0.0126], ["Ga", 0.1659, 0.667, 0.0571], ["Ga", 0.3328, 0.9997, 0.0575], ["Ga", 0.166, 0.1678, 0.0563], ["Ga", 0.3332, 0.4999, 0.0572], ["Ga", 0.4996, 0.8335, 0.0577], ["Ga", 0.502, 0.3349, 0.0573], ["Ga", 0.666, 0.6668, 0.0568], ["Ga", 0.8326, 0.9999, 0.0575], ["Ga", 0.667, 0.1666, 0.0573], ["Ga", 0.8334, 0.4994, 0.0575], ["Ga", 0.9999, 0.8337, 0.0578], ["Ga", 0.9998, 0.3337, 0.0563], ["N", 0.0, 0.5, 0.0714], ["N", 0.1667, 0.8333, 0.0714], ["N", 0.0, 0.0, 0.0714], ["N", 0.1667, 0.3333, 0.0714], ["N", 0.3333, 0.6667, 0.0714], ["N", 0.3333, 0.1667, 0.0714], ["N", 0.5, 0.5, 0.0714], ["N", 0.6667, 0.8333, 0.0714], ["N", 0.5, 0.0, 0.0714], ["N", 0.6667, 0.3333, 0.0714], ["N", 0.8333, 0.6667, 0.0714], ["N", 0.8333, 0.1667, 0.0714], ["Ga", 0.0, 0.5, 0.1146], ["Ga", 0.1667, 0.8333, 0.1146], ["Ga", 0.0, 0.0, 0.1146], ["Ga", 0.1667, 0.3333, 0.1146], ["Ga", 0.3333, 0.6667, 0.1146], ["Ga", 0.3333, 0.1667, 0.1146], ["Ga", 0.5, 0.5, 0.1146], ["Ga", 0.6667, 0.8333, 0.1146], ["Ga", 0.5, 0.0, 0.1146], ["Ga", 0.6667, 0.3333, 0.1146], ["Ga", 0.8333, 0.6667, 0.1146], ["Ga", 0.8333, 0.1667, 0.1146], ["N", 0.1667, 0.6667, 0.1288], ["N", 0.3333, 1.0, 0.1288], ["N", 0.1667, 0.1667, 0.1288], ["N", 0.3333, 0.5, 0.1288], ["N", 0.5, 0.8333, 0.1288], ["N", 0.5, 0.3333, 0.1288], ["N", 0.6667, 0.6667, 0.1288], ["N", 0.8333, 1.0, 0.1288], ["N", 0.6667, 0.1667, 0.1288], ["N", 0.8333, 0.5, 0.1288], ["N", 0.0, 0.8333, 0.1288], ["N", 1.0, 0.3333, 0.1288], ["Ga", 0.1667, 0.6667, 0.1719], ["Ga", 0.3333, 1.0, 0.1719], ["Ga", 0.1667, 0.1667, 0.1719], ["Ga", 0.3333, 0.5, 0.1719], ["Ga", 0.5, 0.8333, 0.1719], ["Ga", 0.5, 0.3333, 0.1719], ["Ga", 0.6667, 0.6667, 0.1719], ["Ga", 0.8333, 1.0, 0.1719], ["Ga", 0.6667, 0.1667, 0.1719], ["Ga", 0.8333, 0.5, 0.1719], ["Ga", 0.0, 0.8333, 0.1719], ["Ga", 1.0, 0.3333, 0.1719], ["N", 0.0, 0.5, 0.1861], ["N", 0.1667, 0.8333, 0.1861], ["N", 0.0, 0.0, 0.1861], ["N", 0.1667, 0.3333, 0.1861], ["N", 0.3333, 0.6667, 0.1861], ["N", 0.3333, 0.1667, 0.1861], ["N", 0.5, 0.5, 0.1861], ["N", 0.6667, 0.8333, 0.1861], ["N", 0.5, 0.0, 0.1861], ["N", 0.6667, 0.3333, 0.1861], ["N", 0.8333, 0.6667, 0.1861], ["N", 0.8333, 0.1667, 0.1861], ["Ga", 0.0, 0.5, 0.2293], ["Ga", 0.1667, 0.8333, 0.2293], ["Ga", 0.0, 0.0, 0.2293], ["Ga", 0.1667, 0.3333, 0.2293], ["Ga", 0.3333, 0.6667, 0.2293], ["Ga", 0.3333, 0.1667, 0.2293], ["Ga", 0.5, 0.5, 0.2293], ["Ga", 0.6667, 0.8333, 0.2293], ["Ga", 0.5, 0.0, 0.2293], ["Ga", 0.6667, 0.3333, 0.2293], ["Ga", 0.8333, 0.6667, 0.2293], ["Ga", 0.8333, 0.1667, 0.2293], ["N", 0.1667, 0.6667, 0.2434], ["N", 0.3333, 1.0, 0.2434], ["N", 0.1667, 0.1667, 0.2434], ["N", 0.3333, 0.5, 0.2434], ["N", 0.5, 0.8333, 0.2434], ["N", 0.5, 0.3333, 0.2434], ["N", 0.6667, 0.6667, 0.2434], ["N", 0.8333, 1.0, 0.2434], ["N", 0.6667, 0.1667, 0.2434], ["N", 0.8333, 0.5, 0.2434], ["N", 0.0, 0.8333, 0.2434], ["N", 1.0, 0.3333, 0.2434], ["H", 0.3333, 1.0, 0.2659], ["H", 0.1667, 0.1667, 0.2659], ["H", 0.3333, 0.5, 0.2659], ["H", 0.5, 0.8333, 0.2659], ["H", 0.6667, 0.6667, 0.2659], ["H", 0.6667, 0.1667, 0.2659], ["H", 0.8333, 0.5, 0.2659], ["H", 0.0, 0.8333, 0.2659], ["H", 1.0, 0.3333, 0.2659], ["N", 0.4835, 0.8501, 0.859], ["O", 0.392, 0.1962, 0.9626], ["O", 0.4417, 0.6699, 0.7597], ["O", 0.2026, 0.9131, 0.8055], ["O", 0.496, 0.938, 0.7433], ["O", 0.5569, 0.8445, 0.6939], ["O", 0.8348, 0.0845, 0.8581], ["Be", 0.3107, 0.1457, 0.6941], ["Ti", 0.3921, 0.9231, 0.8299], ["O", 0.1471, 0.5221, 0.7076], ["Ti", 0.308, 0.6947, 0.8834], ["O", 0.4856, 0.3026, 0.8112], ["Be", 0.0874, 0.9541, 0.8148], ["O", 0.0247, 0.6963, 0.7708], ["N", 0.4932, 0.0562, 0.8016], ["N", 0.1796, 0.3448, 0.6639], ["Be", 0.0595, 0.5919, 0.7861], ["O", 0.9234, 0.718, 0.8478], ["O", 0.1405, 0.8666, 0.9608], ["Ti", 0.3053, 0.9726, 0.8933], ["Ti", 0.4622, 0.7009, 0.8343], ["Be", 0.802, 0.3197, 0.737], ["Ti", 0.9835, 0.0012, 0.6967], ["Ti", 0.5173, 0.3038, 0.7319], ["O", 0.8884, 0.3155, 0.7631], ["Ti", 0.8523, 0.9491, 0.7759], ["O", 0.8783, 0.7088, 0.9118], ["Ti", 0.2677, 0.5485, 0.7383], ["O", 0.0281, 0.5622, 0.819], ["O", 0.6553, 0.1177, 0.6982], ["O", 0.7116, 0.3276, 0.6594], ["O", 0.4055, 0.5646, 0.7118], ["O", 0.4189, 0.1006, 0.7087], ["O", 0.9938, 0.133, 0.7812], ["Be", 0.1149, 0.4933, 0.8374], ["Ti", 0.6733, 0.9795, 0.7177], ["Be", 0.7986, 0.9634, 0.9459], ["Ti", 0.9287, 0.7418, 0.7398], ["Be", 0.3564, 0.9369, 0.727], ["O", 0.3064, 0.8088, 0.7032], ["O", 0.8608, 0.6598, 0.9617], ["O", 0.7218, 0.0467, 0.7746], ["Ti", 0.5864, 0.4722, 0.7964], ["Be", 0.7692, 0.7244, 0.6781], ["O", 0.687, 0.7786, 0.8586], ["Be", 0.0896, 0.1857, 0.8101], ["Ti", 0.4693, 0.8223, 0.9405], ["O", 0.4517, 0.6853, 0.911], ["Be", 0.42, 0.836, 0.6773], ["N", 0.31, 0.1751, 0.7617], ["N", 0.3286, 0.6726, 0.9596], ["O", 0.7694, 0.2612, 0.8206], ["O", 0.4625, 0.4843, 0.658], ["Ti", 0.0099, 0.733, 0.8827], ["Ti", 0.0503, 0.3346, 0.7754], ["Be", 0.7698, 0.2395, 0.6794], ["O", 0.1477, 0.5383, 0.7701], ["O", 0.8657, 0.061, 0.7131], ["O", 0.6429, 0.8541, 0.9597], ["O", 0.3641, 0.3814, 0.9097], ["Ti", 0.4752, 0.3377, 0.9303], ["N", 0.2881, 0.5863, 0.8496], ["O", 0.1825, 0.4039, 0.958], ["O", 0.9914, 0.9249, 0.7529], ["Ti", 0.7555, 0.7396, 0.8271], ["O", 0.4653, 0.9792, 0.6597], ["Ti", 0.7053, 0.946, 0.8822], ["O", 0.3674, 0.6921, 0.6586], ["O", 0.6857, 0.8457, 0.7467], ["O", 0.6451, 0.0443, 0.9081], ["Ti", 0.5055, 0.651, 0.6769], ["O", 0.0233, 0.5141, 0.6593], ["Be", 0.3341, 0.3393, 0.673], ["O", 0.8731, 0.3275, 0.9151], ["O", 0.4213, 0.1355, 0.9147], ["Ti", 0.3436, 0.5096, 0.9328], ["Ti", 0.7365, 0.1916, 0.9343], ["Be", 0.1892, 0.0309, 0.7425], ["O", 0.8212, 0.1222, 0.9588], ["O", 0.6564, 0.4391, 0.9187], ["O", 0.9268, 0.8896, 0.8089], ["O", 0.358, 0.8599, 0.9129], ["O", 0.0085, 0.5256, 0.9582], ["O", 0.4029, 0.7799, 0.8044], ["Ti", 0.5778, 0.6339, 0.739], ["Ti", 0.5415, 0.8617, 0.774], ["O", 0.7133, 0.3234, 0.9599], ["Ti", 0.8085, 0.4847, 0.6848], ["O", 0.1154, 0.9136, 0.9033], ["O", 0.5509, 0.5907, 0.8174], ["O", 0.8607, 0.3548, 0.7049], ["O", 0.2058, 0.3634, 0.749], ["Be", 0.161, 0.8385, 0.7748], ["O", 0.1774, 0.5305, 0.9117], ["O", 0.139, 0.795, 0.6587], ["O", 0.0081, 0.4068, 0.8647], ["O", 0.1621, 0.0606, 0.7097], ["O", 0.1901, 0.766, 0.8707], ["O", 0.806, 0.6204, 0.6595], ["O", 0.9911, 0.0139, 0.6584], ["O", 0.3312, 0.1978, 0.6608], ["O", 0.4701, 0.4779, 0.9582], ["Be", 0.3168, 0.3138, 0.7442], ["O", 0.9703, 0.6361, 0.7089], ["O", 0.173, 0.1154, 0.8187], ["O", 0.9343, 0.9528, 0.9605], ["O", 0.6527, 0.2706, 0.753], ["O", 0.4892, 0.0061, 0.9602], ["O", 0.967, 0.5634, 0.9003], ["O", 0.6804, 0.7732, 0.6564], ["O", 0.6453, 0.6498, 0.7018], ["Be", 0.4204, 0.0879, 0.9473], ["Ti", 0.3395, 0.1333, 0.7985], ["Ti", 0.6753, 0.1766, 0.7872], ["Be", 0.9142, 0.604, 0.8247], ["Be", 0.0129, 0.4464, 0.8981], ["Ti", 0.9065, 0.2559, 0.8419], ["O", 0.7684, 0.5644, 0.8107], ["N", 0.0713, 0.3248, 0.8169], ["Be", 0.147, 0.5339, 0.947], ["Ti", 0.8416, 0.5197, 0.9328], ["O", 0.877, 0.2196, 0.66], ["O", 0.2276, 0.9114, 0.7463], ["Ti", 0.9908, 0.8424, 0.9405], ["O", 0.7603, 0.6609, 0.7547], ["O", 0.6901, 0.8381, 0.8015], ["O", 0.3669, 0.3057, 0.7092], ["O", 0.6645, 0.4273, 0.709], ["O", 0.8927, 0.8142, 0.7013], ["Be", 0.5118, 0.0826, 0.6856], ["N", 0.5067, 0.4444, 0.7561], ["Ti", 0.0445, 0.3696, 0.679], ["O", 0.359, 0.0331, 0.8563], ["O", 0.8018, 0.9351, 0.9116], ["Ti", 0.1328, 0.6838, 0.6874]]}, "definitions": "The barrier for holes is the channel's valence edge less the insulator's, and that for electrons is the insulator's conduction edge less the channel's. By our own rule, the glass's valence edge passes over one filled level for every 20 anions, which in oxides usually puts it 0.2 to 0.7 eV under the highest, and with nitrogen can put it further. Its conduction edge passes over up to as many empty levels that are spread over fewer than ten atoms.", "run_times": ["r²SCAN and HSE06 on the channel's crystal (4 atoms): 11 s on 16 vCPUs (Intel Xeon).", "melt, quench and vibrations of the glass with PET-MAD, 6 runs (114 atoms): 1,135 to 1,305 s each on 4 vCPUs (Intel Xeon).", "r²SCAN relaxation of the glass in the DFT code, 6 runs (114 atoms): 187 to 464 s each on 16 vCPUs (AMD EPYC).", "levels of the glass in the DFT code, once with HSE06 and twice with dielectric-dependent PBE0, 6 runs (114 atoms): 283 to 493 s each on 16 vCPUs (AMD EPYC, Intel Xeon).", "melt and quench of the insulator on the channel with PET-MAD, 10 runs (303 atoms): 964 to 3,722 s each on 16 vCPUs (AMD EPYC, Intel Xeon).", "r²SCAN relaxation of the stack in the DFT code, 10 runs (393 atoms): 334 to 691 s each on 16 vCPUs (AMD EPYC, Intel Xeon)."]}